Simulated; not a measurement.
{"formula": "GaAlO3", "space_group": "R32", "property": "point defect", "of": {"defect": "N on O's site", "site": ["O", "9e", 0.7055, 0, 0.5]}, "method": {"name": "r²SCAN supercell at one k-point, searched from several starting structures in PBEsol, relaxed in VASP, given its energies by single points in our DFT code, corrected for its size, and set against HSE06's band edges, with VASP's changes of energy in a larger supercell of 190 atoms", "program": "VASP 6.6.1 for the supercells' structures, with our DFT code for their energies, our DFT code for the band edges and the permittivity, and pydefect 0.10.1 for the correction", "known_error": "Twenty-four acceptors' levels were 0.26 eV from measured ones on average, and mostly too deep; formation energies were 0.5 eV off for Schottky and Frenkel pairs, nearly all in halides, and a like calculation of neutral oxygen vacancies was 0.8 eV off; those tests had no larger supercell, with which 21 acceptors' error fell from 0.22 to 0.16 eV. All those tests but the oxygen vacancies' had VASP's energies for the supercells, and not our DFT code's. The cells weren't relaxed again in our DFT code, which would usually change the energies only slightly. A capture's relaxation and emission peak are more sensitive to that."}, "notes": ["The remaining notes are on the crystal's structure and ground state.", "The gap in r²SCAN is typically 20 to 30% too narrow, by our tests."], "values": {"host_band_gap_eV": 6.02, "stable_charges": [3, 2, 1, 0, -1], "further_charges_may_be_stable": true, "transition_levels": [{"charges": "+3/+2", "above_valence_band_eV": 1.13, "below_conduction_band_eV": 4.89}, {"charges": "+2/+1", "above_valence_band_eV": 1.29, "below_conduction_band_eV": 4.73}, {"charges": "+1/0", "above_valence_band_eV": 1.37, "below_conduction_band_eV": 4.65}, {"charges": "0/-1", "above_valence_band_eV": 2.6, "below_conduction_band_eV": 3.42}], "formation_energy_with_fermi_level_at_valence_band_top_eV": {"+3": -0.83, "+2": 0.3, "+1": 1.59, "0": 2.96, "-1": 5.56}, "formation_energy_with_fermi_level_in_mid_gap_eV": 2.55, "growth_for_these_energies": {"favours_the_defect": "most", "chemical_potentials_from_elements_at_0_K_eV": {"N": -1.03, "O": -3.29}, "in_equilibrium_with": ["the phases into which the crystal would decompose, in its place", "N₂ gas at 1000 K and 1 bar", "solid Al₂O₃ from the Materials Project", "solid GaN from the Materials Project"]}, "unpaired_electrons": {"+3": 0, "+2": 1, "+1": 0, "0": 1, "-1": 0}, "capture_of_a_carrier": {"charge_before": 0, "captures": "electron", "zero_phonon_line_eV": 3.42, "relaxation_energy_eV": 1.33, "mean_phonon_energy_meV": 68, "huang_rhys_factor": 19.7, "classical_barrier_to_nonradiative_capture_eV": 0.82, "emission_peak_if_radiative_eV": 2.09, "emission_width_at_300_K_eV": 0.76}}, "structure": {"cell": {"a": 4.876, "c": 13.212}, "sites": [["Ga", "6c", 0, 0, 0.1043], ["Al", "6c", 0, 0, 0.3971], ["O", "9d", 0.3165, 0, 0], ["O", "9e", 0.7055, 0, 0.5]], "relaxed_in": "r²SCAN", "starting_structure": "an ordered model of a disordered alloy, made by putting other elements into a structure from the Materials Project or the Crystallography Open Database and relaxing it with the learned potential PET-OMat"}, "ground_state": {"method": "r²SCAN", "program": "our DFT code", "energy_above_hull_meV_per_atom": 20, "magnetic_order": "none"}, "notes_on_the_results": {"notes": ["Charges from +3 to −1 were calculated, in a supercell of 80 atoms whose images lie 9.8 Å apart. There, at one mean-value k-point, away from Γ, VASP relaxed 52 defect structures with PBEsol, and then, with r²SCAN, the best at each charge that the defect held. A relaxation stops, often at its first step in the second functional, once it is predicted to gain under 4 meV more in the first or 8 meV in the second, and that gain is counted. One that runs out of steps may have up to 50 meV left. The size correction (after Kumagai and Oba) uses a static permittivity of 10.7 to 14.9 by axis. Each of two sites of O had its own search through the charges. The numbers here are for the site O2, on which the defect costs least in r²SCAN, to within 0.05 eV, at a charge of 0.", "Aligned by the mean electrostatic potential, HSE06's valence-band top lies 0.85 eV below r²SCAN's, and its conduction-band bottom 0.22 eV above r²SCAN's, whose gap is 4.96 eV with the supercell's settings. Unless it is said below, a deep level stays put while those edges move, so its depth changes by that edge's shift.", "The formation energies and levels are from single points in our DFT code with r²SCAN, at the same k-point, on the structures that VASP relaxed: the perfect cell's and the defect's at charges of +3, +2, +1, 0 and −1. The elements' energies are our DFT code's too, as the chemical potentials are. The structures, the spins, the orbitals that decide which states count, the changes in the larger supercell and the relaxation that follows a capture are VASP's. So are r²SCAN's own gap and band edges above. Any other structure's energy is VASP's, plus the two codes' difference at the nearest of those charges.", "With r²SCAN, VASP also relaxed the states that are stable or nearly so in a larger supercell, of 190 atoms whose images lie 13.0 Å apart, and corrected them likewise. That changed their energies by +0.08 eV at +3, +0.06 eV at +2, +0.03 eV at +1, 0.00 eV at 0 and −0.02 eV at −1. The results include those changes, while the structures, the relaxation that follows a capture and any other state's energy are the first cell's. Counting from the valence-band top, the first cell alone gave (+3/+2) at 1.15 eV; (+2/+1) at 1.32 eV; (+1/0) at 1.41 eV; (0/−1) at 2.62 eV.", "At a charge of −1, it has 2 Ga at 1.86 Å and 2 Al at 1.91 Å, where O had 2 Ga at 1.91 Å and 2 Al at 1.98 Å. At a charge of 0, with one unpaired electron and 74% of the atoms' spin on one N, it has 2 Ga at 1.92 Å and 2 Al at 2.04 Å, where O had 2 Ga at 1.91 Å and 2 Al at 1.98 Å. At a charge of +1, it has 1 O at 1.60 Å, 2 Ga at 1.93 to 1.98 Å and 1 Al at 1.96 Å, where O had 2 Ga at 1.91 Å and 2 Al at 1.98 Å (of which 1 Al is now 2.37 Å away), and lies 0.4 Å off the site, and one O atom has moved 0.8 Å towards the defect's site. At a charge of +2, with one unpaired electron and 66% of the atoms' spin on one N, it has 1 O at 1.45 Å, 1 Ga at 1.99 Å and 1 Al at 2.05 Å, where O had 2 Ga at 1.91 Å and 2 Al at 1.98 Å (of which 1 Ga is now 2.12 Å away and 1 Al is now 2.73 Å away), and lies 0.7 Å off the site, and one O atom has moved 0.7 Å towards the defect's site. At a charge of +3, it has 2 O at 1.48 Å and 2 Ga at 2.08 to 2.11 Å, where O had 2 Ga at 1.91 Å and 2 Al at 1.98 Å (of which 2 Al are now 2.38 to 3.34 Å away), and lies 1.2 Å off the site.", "These energies put the crystal 20 meV per atom above its competing phases of other formulas, which is within the functional's error, so it is taken as level with them, which narrows the chemical potentials' range or fixes them.", "At a charge of 0 the defect can capture an electron from the conduction-band bottom, which frees 3.42 eV. The atoms then move, by 1.8 amu^½ Å in mass-weighted distance, and give 1.33 eV to phonons, so the emission peaks at 2.09 eV. Of that relaxation, 0.43 eV is the correction for the cell's size, mostly for the ions' polarisation beyond it. The motion and its forces are only those within the cell. By the forces that set off that motion, the phonons' mean energy is 68 meV, and so the Huang–Rhys factor is 20. That makes the band 0.71 eV wide at half its height in the cold, and 0.76 eV at 300 K. The two states' parabolas cross 0.82 eV up, which is the classical barrier to capture without light. Any error in HSE06's gap passes into these energies. Stiff modes rule the phonons' mean energy, so the Huang–Rhys factor is a lower bound. In our tests in GaN, this method's emission peaks were 0.15 to 0.9 eV too low.", "The levels on the other site are only for information, and are from r²SCAN's energies in the first supercell, counted from HSE06's valence-band top. On O1 it costs 0.16 eV more in mid-gap, and has (+3/+2) at 1.02 eV; (+2/0) at 1.31 eV; (0/−1) at 2.68 eV.", "N₂ and O₂ are taken as no richer than at 1000 K and 1 bar, and all else is at 0 K. With the Fermi level less than 0.28 eV above the valence-band top, or less than 0.46 eV below the conduction-band bottom, its energy is below zero, so it would form until it had pushed the Fermi level back.", "The charges +2 and +1 are stable by 0.08 eV at most, which is within this method's error, so they may not all be stable. No charge more positive than +3 was calculated, though it may reach one, so a level may be missing, and the formation energy too high. Only the nearest neighbours are listed, so longer bonds may be left out. An element's sites are numbered in the order in which the structure lists them. HSE06 often makes so wide a gap too narrow, by a few tenths of an eV or, in the widest, by over 2 eV, so levels may lie further from one edge or both than is given, and one just inside the true gap may be missed. The edges' error also passes into the formation energies of charged states, and of those with a shallow or localised carrier."]}, "run_times": {"this_property": ["Our DFT code, r²SCAN single point, 7 runs: from 5 s (10 atoms, 100 k-points) to 37 s (80 atoms, 1 k-point, spin-polarised, charged cell) on 4 vCPUs, summing to 2.6 min.", "Our DFT code, HSE06 single point with band energies (10 atoms, 4×4×4 k-mesh, bands at 3 k-points): 18 s on 16 vCPUs (AMD EPYC).", "Our DFT code, r²SCAN single point with band energies (10 atoms, 6×6×6 k-mesh, bands at 4 k-points): 8 s on 4 vCPUs (AMD EPYC).", "Our DFT code, r²SCAN DFPT Γ-point phonons, permittivity and Born charges with their ground state (10 atoms, 100 k-points, further k-points of its own for the field's response): 11 s on 16 vCPUs (AMD EPYC).", "pydefect, finite-size charge corrections, 59 runs: 1 to 3 s each on 4 vCPUs (AMD EPYC), summing to 2.3 min.", "Its runs, timed or not, include those on the perfect crystal, and any on an element, but not those behind its hull of competing phases."]}}